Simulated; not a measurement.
{"formula": "BaMn2O3", "space_group": "Immm", "property": "band gap", "method": {"name": "HSE06, without phonons or spin–orbit coupling", "program": "dft", "known_error": "In our tests on eight chalcogenides of divalent manganese, HSE06 missed the measured gap by 0.3 eV on average, and was about 1 eV too narrow in the one oxide."}, "notes": ["Whether the gap is direct is judged in the zone of the magnetic cell, which is twice as large as the crystal's primitive cell and folds its bands.", "Excitations within a partly filled d shell can absorb light far below this gap.", "The remaining notes are on the crystal's structure and ground state.", "r²SCAN+U can choose the wrong magnetic order, or give one to a crystal that really has none."], "caution": "The crystal's structure or ground state is in some doubt; see the notes after the results.", "structure": {"cell": {"a": 3.546, "b": 4.381, "c": 10.973}, "sites": [["Ba", "2a", 0, 0, 0], ["Mn", "4i", 0, 0, 0.312], ["O", "2c", 0.5, 0.5, 0], ["O", "4j", 0.5, 0, 0.2043]], "relaxed_in": "r²SCAN+U (U = 1.7 eV on Mn)", "starting_structure": "a measured one from the Crystallography Open Database"}, "values": {"band_gap_eV": 2.69, "gap_type": "indirect", "least_direct_gap_eV": 3.04, "sizes_of_the_largest_moments_within_atomic_spheres_μB": {"Mn": 4.05}}, "measured": ["Measured: ordered moment 4.7 μB (for Mn, roughly, at 3 K, by neutron diffraction, on a powder)."], "ground_state": {"method": "r²SCAN+U", "program": "dft", "energy_above_hull_meV_per_atom": 0, "band_gap_eV": 1.87, "magnetic_order": "antiferromagnetic"}, "notes_on_the_results": {"notes": ["The remaining notes are on the crystal's structure and ground state.", "In its magnetic order, a distortion strains the crystal by up to 0.4%, which is averaged out in the structure that is given."]}, "run_times": {"this_property": ["HSE06 single point with band energies (12 atoms, 36 k-points, bands at 1 k-point, spin-polarised): 21 s on 16 vCPUs (AMD EPYC)."]}}